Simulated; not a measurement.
{"formula": "USCl3", "space_group": "Imma", "property": "magnetic ordering temperature, exchange couplings and magnons", "method": {"name": "r²SCAN+rVV10 fit to collinear orders' energies, with a classical Monte Carlo", "program": "The DFT code and UppASD 6.0.2", "known_error": "Our tests had too few crystals with such spins to give its error."}, "notes": ["The couplings are from the energies of collinear orders, with the relaxed crystal held. 13 runs were made, in cells of up to 20 atoms. The k-meshes have 18 to 32 points.", "The Curie–Weiss temperature is much rougher than an ordering temperature, and can have the wrong sign where couplings compete.", "With the same couplings, quantum spins S would have mean-field and Curie–Weiss temperatures (S + 1)/S times as large as these classical ones.", "The remaining notes are on the crystal's structure and ground state.", "A partly filled 5f shell has several states in r²SCAN, and a calculation can end in one that is up to 0.1 eV per atom above the lowest, with another gap and another ranking of the magnetic orders. In our tests against measurement, r²SCAN bound uranium's fluorides and chlorides too strongly, by 0.06 to 0.24 eV per atom, and most at its highest valences.", "The ground state's moments on uranium are the spins alone, without the orbital moments that spin–orbit coupling brings. The real moments on uranium, and their order, may be quite different, or they may vanish.", "r²SCAN puts the filled 5f levels of uranium too high and the empty ones too low, so the real gap may be much wider than r²SCAN's, as it was by 1.5 to 2 eV in our tests of three dioxides.", "With spin–orbit coupling a gap in r²SCAN+rVV10 is usually too narrow, so it needn't be nearer the real one than the gap without.", "r²SCAN+rVV10 can choose the wrong magnetic order, or give one to a crystal that really has none."], "caution": "Some of these results are doubtful; see the notes after them.", "values": {"neel_temperature_K": null}, "structure": {"cell": {"a": 8.015, "b": 8.616, "c": 8.245}, "sites": [["U", "4c", 0.25, 0.25, 0.25], ["S", "4e", 0, 0.25, 0.0582], ["Cl", "4e", 0, 0.25, 0.4665], ["Cl", "8g", 0.25, 0.5389, 0.25]], "relaxed_in": "r²SCAN+rVV10", "starting_structure": "a calculated one from the Alexandria database"}, "ground_state": {"method": "r²SCAN+rVV10", "program": "dft", "energy_above_hull_meV_per_atom": 143, "magnetic_order": "antiferromagnetic"}, "notes_on_the_results": {"notes": ["Those differ slightly, which adds to the error of any difference between the runs, and can by itself fail a check.", "Because of the f moments of U, none of the figures below is given as a value.", "They are fitted to E = −Σ J e·e over pairs of unit vectors, so a positive J favours parallel spins. There are 5 couplings, out to 8.0 Å, which take in those of longer bonds. Of the couplings, 3 are too small to tell from none, and taken as none. The fit misses the energies by 0.25 meV per spin, where those energies span 7.7 meV per spin. So large a misfit could hide weak couplings that matter, so the results are rough. The spins are U 1.0 μB, by the orders' net moments. Spin–orbit coupling is left out, and the functional describes the f moments of U badly, so what follows may be far from the truth.", "The chief couplings in meV, each with the first atom's number of such neighbours and how their spins lie: U–U −3.37 (2 at 4.01 Å, opposed), −0.18 (4 at 7.18 Å, opposed).", "All of one atom's couplings add up to: U +7.44 meV. In such a sum each counts as positive where it favours this order. In the model, parallel spins lie 7.4 meV per spin above this order, with the structure held.", "In the model this order is stable against every small turn, so no spiral, canting or other order lies lower.", "In a classical Monte Carlo (UppASD) it orders at 11 K, against 29 K in mean field. The Curie–Weiss temperature is −29 K for these classical spins.", "Magnons, by UppASD's linear spin-wave theory without anisotropy: their band is 15 meV wide, and long waves travel at 9.0 km/s in the fastest direction and 2.9 in the slowest."]}, "run_times": {"this_property": ["r²SCAN+rVV10 single point, 9 runs (20 atoms, spin-polarised): from 8 s to 31 s (both of those: 18 k-points) on 16 vCPUs, summing to 2.0 min.", "r²SCAN+rVV10 single point, 2 runs (10 atoms, 32 k-points, spin-polarised): 14 to 15 s each on 4 vCPUs (Intel Xeon).", "r²SCAN+rVV10 single point, 2 runs (20 atoms, 18 k-points, spin-polarised): 50 to 69 s each on 16 vCPUs (Intel Xeon).", "UppASD, classical Heisenberg Monte Carlo temperature scan with the model's ground state and spin waves (4 spins and 12 couplings per cell, supercells of some thousands of spins): 16 s on 16 vCPUs (Intel Xeon).", "Together these used 71 vCPU-minutes."]}}